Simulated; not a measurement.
{"formula": "BaRhCuSb2", "space_group": "P4/nmm", "property": "Mössbauer parameters", "of": {"nucleus": "121Sb"}, "method": {"name": "r²SCAN", "program": "dft", "known_error": "In our tests its isomer shifts missed 16 measured ones by 0.5 mm/s on average, and its quadrupole couplings missed 83 measured ones of various elements, three of them Sb's, by 10% in the median."}, "notes": ["The parameters are for atoms at rest. Velocities are for the γ ray of 37.13 keV. The coupling is eQVzz, for the ground level's tabulated quadrupole moment Q of −543 mb (Stone, IAEA, INDC(NDS)-0833, 2021). A site's number counts its element's sites in the structure's order.", "The isomer shift is against InSb, from the density at the nucleus by a straight line that is fitted to the measured shifts of 16 sites. In our tests that line put InSb itself at +0.47 mm/s, and not at zero. How well it ranks similar crystals hasn't been tested.", "Spin–orbit coupling is left out, which can move the gradients at and beside Sb. In our tests it moved some heavy elements' by next to nothing, and Bi's in Bi₂Se₃ by over half."], "structure": {"origin_choice": 2, "cell": {"a": 4.721, "c": 10.569}, "sites": [["Ba", "2c", 0.25, 0.25, 0.247], ["Rh", "2a", 0.75, 0.25, 0], ["Cu", "2c", 0.25, 0.25, 0.6245], ["Sb", "2b", 0.75, 0.25, 0.5], ["Sb", "2c", 0.25, 0.25, 0.882]], "relaxed_in": "r²SCAN", "starting_structure": "a calculated one from the Open Quantum Materials Database"}, "values": {"sites": {"Sb1": {"isomer_shift_mm_per_s": -0.99, "quadrupole_coupling_mm_per_s": 11.81, "Vzz_1e21_V_per_m2": -26.9, "asymmetry": 0, "Vzz_axis": "along c"}, "Sb2": {"isomer_shift_mm_per_s": 1.65, "quadrupole_coupling_mm_per_s": -0.79, "Vzz_1e21_V_per_m2": 1.81, "asymmetry": 0, "Vzz_axis": "along c (towards a neighbouring Cu)"}}, "mean_isomer_shift_mm_per_s": 0.33}, "ground_state": {"method": "r²SCAN", "program": "dft", "energy_above_hull_meV_per_atom": 93, "magnetic_order": "none"}, "notes_on_the_results": {"notes": ["By Löwdin's projections, Sb1's valence shell holds 1.68 s and 3.61 p electrons, of which the p orbital along the axis of Vzz holds 1.37 electrons, and the two across it 1.12 each on average; Sb2's valence shell holds 1.51 s and 3.48 p electrons, of which the p orbital along the axis of Vzz holds 1.19 electrons, and the two across it 1.14 each on average. These counts move charge from anions to cations, so they compare only between sites with like neighbours, and to about 0.03 electron. In our tests such counts followed large changes of a gradient, but not always those of about 10%. In a few test crystals an s electron was worth about −19 mm/s of shift, and a p electron +1."]}, "run_times": {"this_property": ["r²SCAN single point with electric field gradients (10 atoms, 1,620 k-points): 33 s on 16 vCPUs (Intel Xeon).", "r²SCAN single point with electric field gradients (10 atoms, 768 k-points): 35 s on 4 vCPUs (Intel Xeon).", "r²SCAN single point (10 atoms, 384 k-points): 34 s on 4 vCPUs (Intel Xeon).", "Together these used 13 vCPU-minutes."]}}